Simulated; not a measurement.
{"formula": "KNaBr2", "space_group": "R-3m", "property": "refractive index and optical absorption", "method": {"name": "r²SCAN+rVV10 by independent particles, moved to HSE06's gap, without excitons, local fields, phonons or spin–orbit coupling", "program": "dft", "known_error": "In our tests on 54 crystals with direct gaps over 1.2 eV, it missed the refractive index measured below the gap by 3% on average, while Abbe numbers were about a quarter too high, and absorption near the edge was often only half the measured."}, "notes": ["The onsets rest on HSE06's gap, which is too narrow in such halides, and leave out excitons, which lower a real edge and so take back part of that error. In our tests on five, that gap lay from 1.5 eV under the measured edge of absorption to 0.3 above it.", "The remaining notes are on the crystal's structure and ground state.", "The gap of a halide in r²SCAN+rVV10 is typically 25 to 35% too narrow, by our tests."], "caution": "Some of these results are doubtful; see the notes after them.", "structure": {"cell": {"a": 4.373, "c": 21.778}, "sites": [["K", "3a", 0, 0, 0], ["Na", "3b", 0, 0, 0.5], ["Br", "6c", 0, 0, 0.2411]], "relaxed_in": "r²SCAN+rVV10", "starting_structure": "a calculated one from the Alexandria database"}, "values": {"refractive_index_at_long_wavelengths": 1.65, "electronic_permittivity": 2.73, "refractive_index_at_589_nm": 1.68, "birefringence_at_long_wavelengths": 0.003, "birefringence_at_589_nm": 0.003, "abbe_number": 37, "onset_of_direct_absorption_at_1_per_μm_eV": 5.54, "onset_above_band_gap_eV": 0.01, "onset_of_direct_absorption_at_10_per_μm_eV": 6.28, "direct_absorption_at_589_nm_per_μm": 0, "efficiency_of_an_ideal_solar_cell_0.5_μm_thick_by_direct_absorption_percent": 0.0}, "ground_state": {"method": "r²SCAN+rVV10", "program": "dft", "energy_above_hull_meV_per_atom": 13, "magnetic_order": "none"}, "notes_on_the_results": {"notes": ["Every transition is moved up by 0.58 eV, which makes the least direct gap 5.53 eV, as in HSE06. That is also its band gap.", "The transition across r²SCAN+rVV10's least direct gap, at Γ, is allowed: its Kane energy 2|p|²/m is 8.89 eV, as a mean over polarisations (8.7 across c and 9.2 along c). That is summed over the 3 transitions within about 0.03 eV of the lowest.", "The polarisations' onsets lie close together: their spread, from where one reaches 1 per μm to where all do, is 0.01 eV.", "Up to 13 eV, the mean ε₂, smoothed by 0.1 eV, has peaks of 5.1 at 8.0 eV and 4.6 at 10.9 eV.", "Spin–orbit coupling, which is left out, narrows the least direct gap by 0.17 eV, and may move the onsets by as much."]}, "run_times": {"this_property": ["HSE06 single point with band energies (4 atoms, 49 k-points, bands at 3 k-points): 10 s on 16 vCPUs (Intel Xeon).", "r²SCAN+rVV10 single point with independent-particle optics (4 atoms, 196 k-points, 38 bands, k·p interpolation between the k-points): 19 s on 4 vCPUs (Intel Xeon).", "r²SCAN+rVV10 single point with independent-particle optics (4 atoms, 196 k-points, 1 k-point for the optics, 13 empty bands): 11 s on 4 vCPUs (Intel Xeon).", "Together these used 4.7 vCPU-minutes."]}}